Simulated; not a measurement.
{"formula": "Sc8C2O", "space_group": "C2/m", "property": "plasma frequency and Fermi velocity", "method": {"name": "r²SCAN", "program": "The DFT code and BoltzTraP2 26.3.1", "known_error": "In our tests on 28 metals, its plasma frequencies missed the measured ones by 13% in the median and were mostly too high, most of all in the magnets Fe and FeSn, at 1.7 and 2.6 times the measured."}, "notes": ["BoltzTraP2 interpolated the bands from 375 irreducible k-points. The sums over the Fermi surface are at 300 K, without spin–orbit coupling. The plasma frequency is Drude's, unscreened. All electrons are taken to have one mean free path λ, which isn't calculated. Correlations that make electrons heavier are left out.", "These are the figures of the magnetic order that is given, and can change much with that order."], "caution": "The crystal's structure or ground state is in some doubt; see the notes after the results.", "values": {"plasma_frequency_eV": 1.41, "rms_fermi_velocity_1e5_m_per_s": 1.91, "resistivity_times_mean_free_path_1e-16_ohm_m2": 51.4, "lowest_plasma_frequency_eV": 0.58, "highest_plasma_frequency_eV": 2.1, "resistivity_times_mean_free_path_along_best_axis_1e-16_ohm_m2": 24.3, "resistivity_times_mean_free_path_along_worst_axis_1e-16_ohm_m2": 225}, "structure": {"cell": {"a": 11.241, "b": 6.651, "c": 5.616, "beta": 107.5}, "sites": [["Sc", "4i", 0.1256, 0, 0.7605], ["Sc", "4i", 0.3722, 0, 0.2651], ["Sc", "8j", 0.132, 0.2411, 0.2657], ["C", "4i", 0.2505, 0, 0.5098], ["O", "2a", 0, 0, 0]], "relaxed_in": "r²SCAN", "starting_structure": "a calculated one from the Alexandria database"}, "ground_state": {"method": "r²SCAN", "program": "dft", "energy_above_hull_meV_per_atom": 91, "magnetic_order": "antiferromagnetic", "kind_of_order_is_decided_in_this_method": false}, "notes_on_the_results": {"notes": ["The plasma frequency is 2.10 eV along b, 1.09 at 26° from [101] and 0.58 at 12° from [10−1], with a root mean square of 1.41. On their own k-mesh, these sums have 0.38 states per eV and atom at the Fermi level.", "The resistivity times λ is 24.3 × 10⁻¹⁶ Ω m² along b, 78.7 at 26° from [101] and 225 at 12° from [10−1], with a harmonic mean of 51.4.", "The remaining notes are on the crystal's structure and ground state.", "The magnetic order is undecided, since the lowest states are too close to rank with confidence. DFT often gives a metal weak moments that the real one lacks, so this one's may not be real."]}, "run_times": {"this_property": ["r²SCAN single point with band energies, 5 runs (22 atoms, 240 k-points, spin-polarised): from 57 s (bands at 69 k-points) to 2.0 min (bands at 320 k-points) on 16 vCPUs (AMD EPYC), summing to 8.0 min.", "BoltzTraP2, band interpolation and Boltzmann transport, 3 runs (22 atoms, 22 bands): from 4 s (69 irreducible k-points) to 5 s (375 irreducible k-points) on 4 vCPUs (AMD EPYC), summing to 13 s.", "Together these used 2.2 vCPU-hours."]}}